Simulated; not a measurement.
{"formula": "NaCa2ReO6", "space_group": "P2_1/c", "property": "band gap", "method": {"name": "HSE06, without phonons or spin–orbit coupling, but for the values that name the coupling", "program": "dft", "known_error": "In our tests on 25 oxides of early transition metals to which it gave 2 to 4 eV, HSE06 missed the measured gap, mostly an edge of absorption, by 0.4 eV on average, and was usually too wide."}, "notes": ["The change that spin–orbit coupling makes to the gap is from HSE06 made self-consistent with it.", "Coordinates of k are in the reciprocal axes of the conventional cell."], "structure": {"cell": {"a": 5.45, "b": 5.799, "c": 9.473, "beta": 123.9}, "sites": [["Na", "2a", 0, 0, 0], ["Ca", "4e", 0.221, 0.0671, 0.7419], ["Re", "2d", 0.5, 0, 0.5], ["O", "4e", 0.1705, 0.1712, 0.4518], ["O", "4e", 0.2669, 0.7311, 0.4255], ["O", "4e", 0.3981, 0.0559, 0.2785]], "relaxed_in": "r²SCAN", "starting_structure": "a calculated one from the Alexandria database"}, "values": {"band_gap_eV": 3.62, "gap_type": "indirect", "valence_top_at": "zone-boundary point k = (0, 0.5, 0)", "conduction_bottom_at": "Γ", "least_direct_gap_eV": 3.75, "least_direct_gap_at": "zone-boundary point k = (0.5, 0, 0)", "band_gap_with_spin_orbit_eV": 3.54, "least_direct_gap_with_spin_orbit_eV": 3.67}, "ground_state": {"method": "r²SCAN", "program": "dft", "energy_above_hull_meV_per_atom": 0, "band_gap_eV": 2.63, "band_gap_with_spin_orbit_eV": 2.55, "magnetic_order": "none"}, "run_times": {"this_property": ["HSE06 single point with band energies, 2 runs (20 atoms): 12 s (18 k-points, bands at 3 k-points) and 35 s (36 k-points, bands at 8 k-points) on 16 vCPUs (Intel Xeon).", "HSE06+SOC single point with band energies (20 atoms, 18 k-points, bands at 3 k-points): 4.0 min on 16 vCPUs (Intel Xeon).", "Together these used 77 vCPU-minutes."]}}